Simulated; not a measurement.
{"formula": "CuV3(PO4)6", "space_group": "R3", "property": "core-level shift in X-ray photoemission", "of": {"line": "P 2p", "reference": "CoP, in space group 62"}, "method": {"name": "r²SCAN without spin–orbit coupling, with a core electron taken out of one atom in a supercell of 272 atoms, and the valence electrons relaxed (ΔSCF). Our own script subtracts the reference crystal's result", "program": "VASP 6.6.1, with our DFT code and pydefect 0.10.1 for a charged supercell's images", "known_error": "Our only tests on magnets were ten lines of Fe, Co, Ni, NiO, Co₃Sn₂S₂, CuBi₂O₄ and VN (to which r²SCAN gives moments), of which divalent Cu's lay 1.5 eV below the measured one, and the others from 0.7 below to 0.4 above, while in ionic oxides without moments most lines were about 1 eV too high."}, "notes": ["The spins were started in the crystal's antiferromagnetic order. The reference, CoP, is calculated with no moments allowed, so any shift includes what the moments themselves do.", "The hole leaves the supercell charged. The screening part includes a correction of +0.19 eV for its periodic images, with the electrons' permittivity of 7.0 to 7.2 that our DFT code gives in PBEsol+U.", "Where P is bonded to oxygen or fluorine, as here, its line is less sure than usual. In our tests on oxides, a second code's shifts differed from VASP's by 0.3 to 0.5 eV.", "Counted from the valence band's top, as the known error's measurements of such crystals are too, a shift tells as much of that top as of the atom's charge. Counted from the Fermi level, as most spectra are, the line would lie higher by up to that top's real distance from the conduction band. The top is r²SCAN's, whose error differs between kinds of state, so a small shift between two crystals with unlike tops may be the functional's.", "The sites of P are numbered as the structure lists them, and a value without a site is the mean over its atoms.", "A positive shift is a higher binding energy than the reference's. The initial-state part is from the level's depth in the ground state, and the screening part is positive where the hole is screened less well than in the reference. Satellites, vibrations and surfaces are left out.", "The level's depth is from the crystal's own cell, and the screening part from two runs of the supercell with the same settings, with the hole and without. There the hole's atom is a species of its own, and the others may have softer PAW files.", "The reference was calculated at its measured structure.", "The remaining notes are on the crystal's structure and ground state.", "r²SCAN can choose the wrong magnetic order, or give one to a crystal that really has none."], "caution": "The crystal's structure or ground state is in some doubt; see the notes after the results.", "structure": {"cell": {"a": 8.246, "c": 21.459}, "sites": [["Cu", "3a", 0, 0, 0.0019], ["V", "3a", 0, 0, 0.2203], ["V", "3a", 0, 0, 0.4972], ["V", "3a", 0, 0, 0.7148], ["P", "9b", 0.0046, 0.2812, 0.1063], ["P", "9b", 0.0014, 0.7203, 0.6083], ["O", "9b", -0.0107, 0.8127, 0.5477], ["O", "9b", 0.0686, 0.2131, 0.7608], ["O", "9b", -0.0048, 0.8175, 0.2684], ["O", "9b", 0.0812, 0.2224, 0.0527], ["O", "9b", 0.1428, 0.4922, 0.116], ["O", "9b", 0.1924, 0.7333, 0.3296], ["O", "9b", 0.1556, 0.4758, 0.834], ["O", "9b", 0.1952, 0.7503, 0.6149]], "relaxed_in": "r²SCAN", "starting_structure": "a calculated one from the Materials Project"}, "values": {"binding_energy_from_the_valence_band_top_eV": 130.51, "binding_energy_shift_eV": 1.01, "initial_state_part_eV": -0.91, "screening_part_eV": 1.92, "binding_energy_from_the_valence_band_top_by_site_eV": {"P1": 130.58, "P2": 130.44}, "binding_energy_shift_by_site_eV": {"P1": 1.08, "P2": 0.94}, "initial_state_part_by_site_eV": {"P1": -0.84, "P2": -0.98}, "screening_part_by_site_eV": {"P1": 1.91, "P2": 1.92}, "counted_from": "the valence band's top", "reference_counted_from": "the Fermi level"}, "ground_state": {"method": "r²SCAN", "program": "our DFT code", "energy_above_hull_meV_per_atom": 41, "magnetic_order": "antiferromagnetic"}, "notes_on_the_results": {"notes": ["The remaining notes are on the crystal's structure and ground state.", "Without a U, the gap in r²SCAN of a compound with moments on an open d shell can be several times too narrow."]}, "run_times": {"this_property": ["Our DFT code, PBEsol+U DFPT permittivity and Born charges with their ground state (68 atoms, 32 k-points, further k-points of its own for the field's response, spin-polarised): 4.5 min on 16 vCPUs (AMD EPYC).", "pydefect, image-charge correction: 2 s on 4 vCPUs (AMD EPYC).", "Its runs, timed or not, include those on its reference."]}}